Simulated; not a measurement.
{"formula": "Sr3Rh2Sn7", "space_group": "Cmmm", "property": "relaxed structure and formation energy", "method": {"name": "r²SCAN", "program": "dft", "known_error": "On alloys and other crystals with few anions or none in our tests, it missed measured formation enthalpies by 0.05 eV per atom and volumes by 1.5% on average. Its competing phases and elements may have used any of our builds. Put on one zero, their energies agreed within 0.13 meV per atom in nine of ten, but about one magnetic run in fifty ended in another state."}, "notes": ["A learned potential took the relaxation's first steps, and DFT finished it. No distortion of lower symmetry was looked for, except any that an order of spins or orbitals brings, so the crystal may be unstable against one.", "The values with spin–orbit coupling rest on a further run, with no atom moved. All the others leave it out.", "The hull is built from a list of measured and predicted phases of these elements, in the same method. Most of those were relaxed by a learned potential and then loosely by DFT, which in a few left the potential's cell as it was.", "In our tests the cohesive energies of 22 transition metals missed by 0.4 eV per atom on average, and a compound carries its elements' errors in proportion.", "The states at the Fermi level are averaged over about 0.1 eV.", "A label such as Sr1 counts that element's sites, in the structure's order.", "The formation energy is relative to fcc Sr (ferromagnetic in r²SCAN, unlike the real metal; the moments lower that metal by about 8 meV per Sr atom), fcc Rh and grey Sn.", "Our list of phases has no other structure of this formula, so none was compared.", "r²SCAN puts grey tin, the reference for Sn, about 0.1 eV per atom too far below white tin, the metal (against the real difference in Mehl et al., arXiv:2010.07168). So a metal's formation energy can be about 0.1 eV too high for each Sn atom, as our fit to measured intermetallics also finds, with a wide scatter. That changes its energy above the hull only where elemental Sn is a competing phase."], "values": {"formation_energy_eV_per_atom": -0.592, "energy_above_hull_meV_per_atom": 39, "cohesive_energy_eV_per_atom": 3.85, "band_gap_eV": 0.0, "states_at_fermi_level_per_eV_per_atom": 0.51, "unenhanced_sommerfeld_coefficient_mJ_per_K2_per_mol_of_atoms": 1.21, "density_g_per_cm3": 6.77, "volume_Å3_per_atom": 26.57, "magnetic_order": "none", "formation_energy_with_spin_orbit_eV_per_atom": -0.591, "band_gap_with_spin_orbit_eV": 0.0, "states_at_fermi_level_with_spin_orbit_per_eV_per_atom": 0.52, "dimensions_of_bonding": 3, "is_polar": false, "nearest_neighbours_Å": {"Rh–Sn": 2.6, "Sr–Sn": 3.36}, "neighbours": {"Sr1": "12 Sn (4 at 3.36, 4 at 3.39 and 4 at 3.44 Å) and 2 Rh at 3.61 Å", "Sr2": "10 Sn at 3.52 to 3.68 Å and 4 Rh at 3.70 Å", "Rh": "5 Sn (1 at 2.60, 2 at 2.63 and 2 at 2.65 Å) and 5 Sr (1 at 3.61 and 4 at 3.70 Å)", "Sn1": "4 Sr at 3.36 Å and 8 Sn (4 at 3.41 and 4 at 3.42 Å) [cuboctahedron]", "Sn2": "1 Rh at 2.60 Å, 2 Sn at 2.93 Å and 6 Sr (4 at 3.52 and 2 at 3.68 Å)", "Sn3 and Sn4": "2 Rh at 2.63 to 2.65 Å (127 to 129° apart), 6 Sn at 3.36 to 3.42 Å and 4 Sr at 3.39 to 3.62 Å"}, "lowest_mixture_of_other_formulas": [{"formula": "SrRh4Sn6", "space_group": "I-42m", "share_of_atoms": 0.458, "formation_energy_eV_per_atom": -0.594, "structure_is_from": "OQMD"}, {"formula": "SrSn2", "space_group": "P6_3mc", "share_of_atoms": 0.375, "formation_energy_eV_per_atom": -0.604, "structure_is_by_analogy": true}, {"formula": "SrSn", "space_group": "Cmcm", "share_of_atoms": 0.167, "formation_energy_eV_per_atom": -0.795, "structure_is_from": "the Materials Project"}], "energy_above_that_mixture_meV_per_atom": 39}, "structure": {"cell": {"a": 4.705, "b": 28.303, "c": 4.79}, "sites": [["Sr", "2a", 0, 0, 0], ["Sr", "4j", 0, 0.3179, 0.5], ["Rh", "4i", 0, 0.1274, 0], ["Sn", "2c", 0.5, 0, 0.5], ["Sn", "4i", 0, 0.2192, 0], ["Sn", "4i", 0, 0.4138, 0], ["Sn", "4j", 0, 0.0872, 0.5]], "relaxed_in": "r²SCAN", "before_relaxation": {"source": "a calculated one from the Alexandria database", "space_group": "Cmmm", "cell": {"a": 4.741, "b": 28.557, "c": 4.785}, "sites": [["Sr", "2a", 0, 0, 0], ["Sr", "4j", 0, 0.3186, 0.5], ["Rh", "4i", 0, 0.1281, 0], ["Sn", "2c", 0.5, 0, 0.5], ["Sn", "4i", 0, 0.2195, 0], ["Sn", "4i", 0, 0.414, 0], ["Sn", "4j", 0, 0.0862, 0.5]]}}, "notes_on_the_results": {"notes": ["The relaxed crystal is itself among the listed phases, one from Alexandria.", "No lower state came from starting with parallel or opposed spins."]}, "run_times": {"relaxation_and_ground_state": ["The learned potential PET-MAD, first guess at the structure, which DFT may not use (12 atoms): 15 s on 4 vCPUs (AMD EPYC).", "r²SCAN single point, 13 runs: from 15 s (12 atoms, 192 k-points, light settings) to 63 s (24 atoms, 96 k-points, spin-polarised, light settings) on 4 vCPUs, summing to 7.8 min.", "r²SCAN relaxation (12 atoms, 120 k-points, 5 steps): 42 s on 4 vCPUs (Intel Xeon 6975P-C).", "r²SCAN single point with band energies (12 atoms, 160 k-points, bands at 150 k-points): 26 s on 4 vCPUs (AMD EPYC 9R45).", "r²SCAN single point with density of states (12 atoms, 72 k-points, 576-point k-mesh for the density of states): 44 s on 4 vCPUs (Intel Xeon 6975P-C).", "r²SCAN+SOC single point with density of states (12 atoms, 72 k-points, 576-point k-mesh for the density of states): 45 s on 16 vCPUs (AMD EPYC).", "Together these used 52 vCPU-minutes."]}}